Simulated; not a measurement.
{"formula": "Fe4Pd15Zn", "space_group": "P4/mmm", "property": "relaxed structure and formation energy", "method": {"name": "r²SCAN", "program": "dft", "known_error": "On magnetic metals in our tests, it missed measured formation enthalpies by 0.08 eV per atom and volumes by 2% on average. Its competing phases and elements may have used any of our builds. Put on one zero, their energies agreed within 0.13 meV per atom in nine of ten, but about one magnetic run in fifty ended in another state."}, "notes": ["A learned potential took the relaxation's first steps, and DFT finished it. No distortion of lower symmetry was looked for, except any that an order of spins or orbitals brings, so the crystal may be unstable against one.", "The hull is built from a list of measured and predicted phases of these elements, in the same method. Most of those were relaxed by a learned potential and then loosely by DFT, which in a few left the potential's cell as it was.", "In our tests the cohesive energies of 22 transition metals missed by 0.4 eV per atom on average, and a compound carries its elements' errors in proportion.", "The states at the Fermi level are averaged over about 0.1 eV.", "A label such as Fe1 counts that element's sites, in the structure's order.", "The formation energy is relative to ferromagnetic bcc Fe, fcc Pd (ferromagnetic in r²SCAN, unlike the real metal; the moments lower that metal by about 10 meV per Pd atom) and hcp Zn.", "Our list of phases has no other structure of this formula, so none was compared.", "r²SCAN puts the magnetic metals Cr, Fe and Co too low in energy beside many of their compounds, so one that has been made can seem unstable, most of all where that element is among its competing phases. In our tests, the formation energies of CoSb, Co₂P, Zr₂Co, HfCo₂, FeGe, FeSi and Cr₃Si lay about 0.1 to 0.2 eV per atom above measured ones, but those of Pt's alloys with Cr or Fe (CrPt₃, FePt, FePt₃ and Fe₃Pt) lay about as far below.", "r²SCAN can give a metal moments that are too large, or that the real one lacks, and can choose the wrong order."], "structure": {"cell": {"a": 3.863, "c": 19.299}, "sites": [["Fe", "2g", 0, 0, 0.1979], ["Fe", "2g", 0, 0, 0.3999], ["Pd", "1c", 0.5, 0.5, 0], ["Pd", "2e", 0, 0.5, 0.5], ["Pd", "2h", 0.5, 0.5, 0.2014], ["Pd", "2h", 0.5, 0.5, 0.4003], ["Pd", "4i", 0, 0.5, 0.1018], ["Pd", "4i", 0, 0.5, 0.3007], ["Zn", "1a", 0, 0, 0]], "relaxed_in": "r²SCAN", "before_relaxation": {"source": "a calculated one from the Alexandria database", "space_group": "P4/mmm", "cell": {"a": 3.909, "c": 19.443}, "sites": [["Fe", "2g", 0, 0, 0.1982], ["Fe", "2g", 0, 0, 0.3999], ["Pd", "1c", 0.5, 0.5, 0], ["Pd", "2e", 0, 0.5, 0.5], ["Pd", "2h", 0.5, 0.5, 0.2017], ["Pd", "2h", 0.5, 0.5, 0.4003], ["Pd", "4i", 0, 0.5, 0.1023], ["Pd", "4i", 0, 0.5, 0.3009], ["Zn", "1a", 0, 0, 0]]}}, "values": {"formation_energy_eV_per_atom": -0.192, "energy_above_hull_meV_per_atom": 14, "cohesive_energy_eV_per_atom": 4.27, "band_gap_eV": 0.0, "states_at_fermi_level_per_eV_per_atom": 0.61, "unenhanced_sommerfeld_coefficient_mJ_per_K2_per_mol_of_atoms": 1.44, "density_g_per_cm3": 10.87, "volume_Å3_per_atom": 14.4, "magnetic_order": "ferromagnetic", "kind_of_order_is_decided_in_this_method": true, "net_moment_μB_per_formula_unit": 18.01, "dimensions_of_bonding": 3, "is_polar": false, "nearest_neighbours_Å": {"Fe–Pd": 2.68, "Pd–Pd": 2.72, "Pd–Zn": 2.73}, "neighbours": {"Fe1 and Fe2": "12 Pd at 2.68 to 2.77 Å [cuboctahedron]", "Pd1": "4 Zn at 2.73 Å and 8 Pd at 2.76 Å [cuboctahedron]", "Pd2, Pd3, Pd4 and Pd6": "8 Pd at 2.72 to 2.73 Å and 4 Fe at 2.72 to 2.77 Å [cuboctahedron]", "Pd5": "2 Fe at 2.68 Å, 8 Pd (2 at 2.72, 4 at 2.73 and 2 at 2.76 Å) and 2 Zn at 2.76 Å [cuboctahedron]", "Zn": "12 Pd (4 at 2.73 and 8 at 2.76 Å) [cuboctahedron]"}, "shortest_distances_of_other_pairs_Å": {"Fe–Zn": 3.82, "Fe–Fe": 3.86, "Zn–Zn": 3.86}, "lowest_mixture_of_other_formulas": [{"formula": "Fe2Pd7", "space_group": "Fmmm", "share_of_atoms": 0.75, "formation_energy_eV_per_atom": -0.157, "structure_is_by_analogy": true}, {"formula": "Pd2Zn", "space_group": "Pnma", "share_of_atoms": 0.15, "formation_energy_eV_per_atom": -0.48, "structure_is_from": "the Materials Project"}, {"formula": "FePd2", "space_group": "I4/mmm", "share_of_atoms": 0.1, "formation_energy_eV_per_atom": -0.161, "structure_is_from": "Alexandria"}], "energy_above_that_mixture_meV_per_atom": 14}, "run_times": {"relaxation_and_ground_state": ["The learned potential PET-OMat, first guess at the structure, which DFT may not use (20 atoms): 12 s on 4 vCPUs (AMD EPYC).", "r²SCAN single point, 2 runs (20 atoms): 52 s (144 k-points, light settings) and 62 s (36 k-points, spin-polarised) on 4 vCPUs (Intel Xeon).", "r²SCAN single point, 33 runs (spin-polarised): from 19 s (20 atoms, 144 k-points, light settings) to 9.4 min (80 atoms, 64 k-points, light settings) on 16 vCPUs, summing to 40 min.", "r²SCAN relaxation (20 atoms, 128 k-points, spin-polarised, 5 steps): 27 s on 16 vCPUs (Intel Xeon).", "r²SCAN single point with band energies (20 atoms, 784 k-points, bands at 111 k-points, spin-polarised): 96 s on 16 vCPUs (Intel Xeon).", "Together these used 11 vCPU-hours."]}}